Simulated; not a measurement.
{"formula": "Cu2PdSe4", "space_group": "Imma", "property": "relaxed structure and formation energy", "method": {"name": "r²SCAN", "program": "dft", "known_error": "On compounds other than oxides and halides in our tests, it missed measured formation enthalpies by 0.06 eV per atom and volumes by 1.6% on average. Its competing phases and elements may have used any of our builds. Put on one zero, their energies agreed within 0.13 meV per atom in nine of ten, but about one magnetic run in fifty ended in another state."}, "notes": ["A learned potential took the relaxation's first steps, and DFT finished it. No distortion of lower symmetry was looked for, except any that an order of spins or orbitals brings, so the crystal may be unstable against one.", "The hull is built from a list of measured and predicted phases of these elements, in the same method. Most of those were relaxed by a learned potential and then loosely by DFT, which in a few left the potential's cell as it was.", "In our tests the cohesive energies of 22 transition metals missed by 0.4 eV per atom on average, and a compound carries its elements' errors in proportion.", "The states at the Fermi level are averaged over about 0.1 eV.", "A label such as Cu1 counts that element's sites, in the structure's order.", "The formation energy is relative to fcc Cu, fcc Pd (ferromagnetic in r²SCAN, unlike the real metal; the moments lower that metal by about 10 meV per Pd atom) and trigonal Se.", "Our list of phases has no other structure of this formula, so none was compared."], "values": {"formation_energy_eV_per_atom": -0.207, "energy_above_hull_meV_per_atom": 49, "cohesive_energy_eV_per_atom": 3.35, "band_gap_eV": 0.0, "states_at_fermi_level_per_eV_per_atom": 0.59, "unenhanced_sommerfeld_coefficient_mJ_per_K2_per_mol_of_atoms": 1.4, "density_g_per_cm3": 6.58, "volume_Å3_per_atom": 19.8, "magnetic_order": "none", "dimensions_of_bonding": 3, "is_polar": false, "nearest_neighbours_Å": {"Cu–Se": 2.37, "Pd–Se": 2.52}, "neighbours": {"Cu1": "6 Se (4 at 2.46 and 2 at 2.60 Å) [CuSe₆ octahedron, angles 86 to 94°]", "Cu2": "4 Se (2 at 2.37 and 2 at 2.41 Å) [CuSe₄ tetrahedron, angles 99 to 113°]", "Pd": "6 Se at 2.52 Å [PdSe₆ octahedron, angles 86 to 94°]", "Se1": "3 Cu (1 at 2.37 and 2 at 2.46 Å) and 1 Pd at 2.52 Å", "Se2": "2 Cu at 2.41 and 2.60 Å and 2 Pd at 2.52 Å"}, "shortest_distances_of_other_pairs_Å": {"Cu–Cu": 3.55, "Pd–Pd": 3.66, "Cu–Pd": 3.69}, "lowest_mixture_of_other_formulas": [{"formula": "CuSe", "space_group": "P-3m1", "share_of_atoms": 0.571, "formation_energy_eV_per_atom": -0.203, "structure_is_from": "our own calculations"}, {"formula": "PdSe2", "space_group": "Pbca", "share_of_atoms": 0.429, "formation_energy_eV_per_atom": -0.325, "structure_is_from": "the Materials Project"}], "energy_above_that_mixture_meV_per_atom": 49}, "structure": {"cell": {"a": 7.108, "b": 7.322, "c": 10.652}, "sites": [["Cu", "4c", 0.25, 0.25, 0.25], ["Cu", "4e", 0, 0.25, 0.6408], ["Pd", "4a", 0, 0, 0], ["Se", "8h", 0, 0.0189, 0.2362], ["Se", "8i", 0.2429, 0.25, 0.006]], "relaxed_in": "r²SCAN", "before_relaxation": {"source": "a calculated one from the Alexandria database", "space_group": "Imma", "cell": {"a": 7.166, "b": 7.48, "c": 10.627}, "sites": [["Cu", "4c", 0.25, 0.25, 0.25], ["Cu", "4e", 0, 0.25, 0.6388], ["Pd", "4a", 0, 0, 0], ["Se", "8h", 0, 0.0189, 0.2385], ["Se", "8i", 0.24, 0.25, 0.0084]]}}, "notes_on_the_results": {"notes": ["Through its 6 Se, Cu1 shares edges with 2 Cu and 4 Pd, and corners with 6 Cu (Cu–Se–Cu 123 to 129°). Through its 4 Se, Cu2 shares corners with 6 Cu (Cu–Se–Cu 123 to 129°) and 6 Pd. Through its 6 Se, Pd shares edges with 4 Cu and 2 Pd, and corners with 6 Cu.", "No lower state came from starting with parallel or opposed spins."]}, "run_times": {"relaxation_and_ground_state": ["The learned potential PET-MAD, first guess at the structure, which DFT may not use (14 atoms): 13 s on 4 vCPUs (AMD EPYC).", "r²SCAN single point, 3 runs (14 atoms): from 25 s (5×5×5 k-mesh, light settings) to 33 s (128 k-points, light settings) on 4 vCPUs (Intel Xeon), summing to 91 s.", "r²SCAN single point, 9 runs: from 16 s (14 atoms, 5×5×5 k-mesh, spin-polarised, light settings) to 86 s (28 atoms, 64 k-points, spin-polarised, light settings) on 16 vCPUs, summing to 6.1 min.", "r²SCAN relaxation (14 atoms, 144 k-points, 7 steps): 24 s on 16 vCPUs (Intel Xeon).", "r²SCAN single point with band energies (14 atoms, 180 k-points, bands at 153 k-points): 25 s on 16 vCPUs (AMD EPYC).", "Together these used 2.0 vCPU-hours."]}}